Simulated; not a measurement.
{"formula": "EuMgGa3", "space_group": "I-4m2", "property": "Bader charges", "method": {"name": "r²SCAN, with Bader's analysis of the density", "program": "our DFT code", "known_error": "In our tests on over 100 crystals, our DFT code's and VASP's mean charges of an element differed by 0.01 e in the median, and by about 0.3 e at most, in perchlorates, where our DFT code's match a calculation with all the electrons."}, "notes": ["Sites are numbered by element in the order of the structure's list, and are given only where an element's atoms differ by 0.05 e or more.", "A Bader charge is not an oxidation state: in a salt it's usually smaller, and in an alloy it also counts how the atoms share the space.", "Our own script averages the atoms' charges, and gives any maximum of the density on a bond between two like atoms of a non-metal or metalloid to those atoms.", "Electrons between the atoms, as in an electride, count as an atom's unless the density has a maximum there.", "The remaining notes are on the crystal's structure and ground state.", "r²SCAN puts Eu's filled 4f levels too high, which narrows the gap of a compound of divalent Eu or closes it, and its volume can be 5% too small.", "r²SCAN can choose the wrong magnetic order in a metal."], "caution": "The crystal's structure or ground state is in some doubt; see the notes after the results.", "values": {"mean_charges_e": {"Eu": 1.28, "Mg": 1.49, "Ga": -0.92}, "charges_of_unlike_sites_e": {"Ga1": -0.54, "Ga2": -1.12}, "mean_basin_volumes_Å3": {"Eu": 21.3, "Mg": 6.9, "Ga": 25.6}}, "structure": {"cell": {"a": 4.306, "c": 11.328}, "sites": [["Eu", "2a", 0, 0, 0], ["Mg", "2c", 0, 0.5, 0.25], ["Ga", "2d", 0, 0.5, 0.75], ["Ga", "4e", 0, 0, 0.3905]], "relaxed_in": "r²SCAN", "starting_structure": "a calculated one from the Materials Project"}, "ground_state": {"method": "r²SCAN", "program": "our DFT code", "energy_above_hull_meV_per_atom": 0, "magnetic_order": "ferromagnetic", "kind_of_order_is_decided_in_this_method": false}, "notes_on_the_results": {"notes": ["The remaining notes are on the crystal's structure and ground state.", "The magnetic order is undecided, since the lowest states are too close to rank with confidence."]}, "run_times": {"this_property": ["Our DFT code, r²SCAN single point with Bader charges (5 atoms, 1,024 k-points, spin-polarised): 80 s on 4 vCPUs (Intel Xeon)."]}}